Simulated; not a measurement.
{"material": "amorphous Al₅₄Na₂₅P₁₁Si₁₀ oxide", "family": "silicate glasses and oxynitrides", "design": {"base": "Al", "second": "Si", "second_percent": 10, "third": "P", "third_percent": 11, "fourth": "Na", "fourth_percent": 25, "nitrogen": 0}, "nominal_atomic_percent": {"Al": 22.41, "Na": 10.37, "O": 58.51, "P": 4.56, "Si": 4.15}, "method": "One cell of this glass, which learned potentials quenched from the melt and DFT then relaxed. One cell's values scatter about the glass's. Springs kept the hot anions from pairing. So fast a quench leaves more disorder than a real glass has, and the composition may really crystallise or unmix. VASP then calculated the cells in r²SCAN+rVV10 at one k-point, without spin. A cell counts as relaxed if no force is over 0.15 eV/Å. A learned potential proposes how the ions follow a strain or a field, and directions in which it slides are pinned. That can leave one cell's modulus a fifth too high. The moduli are Voigt's averages, an upper bound. Neighbours are counted within 1.32 times the cation's usual distance to its three nearest anions, and their means are over the cations. The mean bond length averages each kind of bond's median. The formation energy is from the elements' crystals and molecules, whose runs had their own cutoff and k-meshes, with no correction. The electrons' responses are plain r²SCAN's. The spectrum is of independent electrons on a finer mesh, with the empty bands raised by HSE06's shift. Tauc's line is fitted where α is 30,000 to 200,000 per cm, and no gap is given where it ends well below the cells' lowest transitions. The index is at 633 nm, from ε∞ in a finite field, with that spectrum's dispersion.", "check_against_measurements": {"summary": "Against measurements on dense films and bulk glasses of oxides and oxynitrides, this method's mean error, and its root-mean-square error in a change, were: density 1% low and 5% (45 cases); Young's modulus 18% low and 21% (29 cases); index 1% high and 3% (34 cases); dielectric constant κ 3% low and 37% (76 cases); Tauc gap 13% low and 23% (31 cases, and 1 with no value). Over amorphous materials of all sorts, they were 1% high and 2% for 50 bond lengths, and 1% high and 13% for 53 coordination numbers. No formation energy or thermal conductivity was compared.", "properties": {"density": {"bar": "met", "least_change_taken_as_resolved": "12%"}, "Young's modulus": {"bar": "missed, with an error in a change of 21% (23% among films), against a bar of 11% and 64% for predicting no change", "least_change_taken_as_resolved": "26%"}, "refractive index": {"bar": "missed, with an error in a change of 4.1% among films, against a bar of 3.5% and 19% for predicting no change", "least_change_taken_as_resolved": "7%"}, "dielectric constant κ": {"bar": "missed, with an error in a change of 37% (45% among films), against a bar of 15% and 90% for predicting no change", "least_change_taken_as_resolved": "45%"}, "Tauc gap": {"bar": "missed, with an error in a change of 23%, against a bar of 9% and 39% for predicting no change", "least_change_taken_as_resolved": "26%"}, "mean bond length": {"bar": "missed, with an error in a change of 2.7% among films, against a bar of 2% and 22% for predicting no change", "least_change_taken_as_resolved": "4%"}, "mean coordination number": {"bar": "missed, with an error in a change of 13% (15% among films), against a bar of 10% and 69% for predicting no change", "least_change_taken_as_resolved": "17%"}}}, "atoms_in_the_cell": {"Al": 23, "Na": 10, "O": 60, "P": 5, "Si": 4}, "density_g_per_cm3": 2.572, "youngs_modulus_gpa": 77.625, "mean_coordination": 4.452, "mean_bond_length_angstrom": 1.948, "formation_energy_ev_per_atom": -2.919, "static_dielectric_constant": 6.775, "refractive_index": 1.538, "tauc_gap_ev": 5.73, "bulk_modulus_gpa": 51.945, "shear_modulus_gpa": 31.027, "electronic_dielectric_constant": 2.334, "hse06_gap_between_levels_at_gamma_ev": 5.494, "failures": [], "structure_from_the_learned_potential": {"cubic_cell_side_angstrom": 11.037, "positions_angstrom": {"Al": [[3.24, 9.0, 0.472], [10.989, 0.087, 8.627], [1.429, 2.511, 1.573], [3.581, 0.071, 5.61], [8.182, 7.518, 10.912], [9.916, 1.613, 3.532], [7.116, 6.821, 3.024], [4.229, 2.002, 8.011], [8.158, 5.517, 5.52], [4.201, 7.318, 8.905], [7.295, 2.085, 8.568], [5.031, 10.692, 1.652], [10.319, 6.584, 3.541], [1.569, 3.324, 7.101], [0.123, 2.504, 10.027], [7.65, 2.626, 5.332], [4.839, 9.72, 7.415], [5.331, 4.704, 4.361], [0.024, 6.032, 6.452], [3.377, 5.092, 6.842], [1.315, 5.351, 1.603], [9.948, 3.892, 1.56], [6.164, 9.444, 4.639]], "Na": [[3.87, 3.968, 10.383], [9.846, 2.954, 7.033], [3.916, 7.546, 3.837], [5.309, 6.454, 0.856], [8.695, 0.779, 0.381], [6.117, 4.904, 8.387], [6.215, 3.331, 1.971], [8.478, 10.665, 6.953], [10.531, 5.587, 9.755], [1.532, 8.863, 7.272]], "O": [[4.583, 9.71, 5.437], [0.617, 3.109, 8.49], [7.535, 7.363, 1.446], [4.055, 1.26, 4.519], [0.742, 6.554, 0.393], [1.413, 1.608, 0.04], [6.174, 10.495, 3.02], [7.052, 6.49, 6.543], [7.448, 9.112, 10.287], [3.805, 7.667, 10.552], [7.587, 10.49, 4.957], [8.67, 0.643, 2.724], [3.417, 1.853, 9.538], [10.666, 7.874, 2.295], [1.158, 2.254, 5.757], [8.442, 7.941, 7.919], [0.148, 6.908, 4.982], [8.598, 6.283, 3.955], [6.469, 8.957, 6.889], [10.797, 5.138, 2.517], [6.082, 7.259, 8.681], [1.626, 10.974, 9.047], [1.535, 5.049, 6.669], [3.663, 8.491, 7.746], [8.277, 3.869, 1.153], [10.146, 1.134, 9.696], [6.747, 1.825, 4.07], [1.849, 10.836, 5.797], [5.943, 5.507, 2.951], [4.604, 1.384, 2.045], [8.079, 3.277, 9.604], [2.35, 1.899, 2.922], [1.486, 8.942, 0.895], [6.271, 7.866, 4.092], [3.316, 3.26, 7.13], [9.761, 7.878, 10.194], [4.377, 3.431, 3.457], [9.565, 5.113, 6.442], [10.966, 7.059, 7.925], [9.262, 2.722, 4.663], [10.838, 3.823, 0.062], [10.377, 9.57, 8.23], [5.401, 10.019, 9.121], [3.873, 5.684, 8.391], [6.898, 4.249, 5.256], [6.006, 4.442, 10.925], [7.894, 1.95, 6.934], [4.226, 5.5, 5.416], [6.182, 10.972, 0.306], [2.277, 4.01, 1.274], [4.207, 9.179, 1.896], [8.174, 5.829, 10.278], [10.99, 0.511, 4.397], [3.352, 10.716, 0.038], [5.719, 2.706, 8.355], [7.443, 0.396, 9.273], [10.77, 2.421, 2.215], [10.778, 0.626, 6.906], [4.219, 0.418, 7.206], [1.946, 6.886, 2.384]], "P": [[6.987, 7.647, 7.516], [0.907, 7.675, 1.47], [6.592, 10.342, 9.998], [3.847, 2.022, 3.226], [0.67, 0.8, 5.697]], "Si": [[7.357, 0.398, 3.646], [9.939, 8.096, 8.631], [7.594, 4.37, 10.745], [2.509, 0.697, 10.168]]}}, "structure_relaxed_by_dft": {"cubic_cell_side_angstrom": 11.028, "positions_angstrom": {"Al": [[3.226, 8.997, 0.477], [10.977, 0.098, 8.596], [1.429, 2.52, 1.562], [3.577, 0.076, 5.612], [8.161, 7.541, 10.895], [9.912, 1.601, 3.515], [7.113, 6.824, 3.016], [4.234, 2.009, 8.011], [8.149, 5.512, 5.515], [4.192, 7.309, 8.901], [7.309, 2.106, 8.581], [5.026, 10.681, 1.664], [10.307, 6.579, 3.531], [1.568, 3.321, 7.104], [0.087, 2.495, 10.024], [7.641, 2.62, 5.326], [4.829, 9.715, 7.409], [5.328, 4.706, 4.345], [0.022, 6.024, 6.448], [3.37, 5.088, 6.834], [1.316, 5.349, 1.579], [9.936, 3.887, 1.558], [6.165, 9.426, 4.668]], "Na": [[3.875, 3.954, 10.375], [9.837, 2.953, 7.013], [3.933, 7.536, 3.81], [5.288, 6.449, 0.864], [8.895, 0.264, 0.427], [6.11, 4.905, 8.398], [6.214, 3.317, 1.943], [8.464, 10.668, 6.972], [10.514, 5.585, 9.747], [1.529, 8.866, 7.297]], "O": [[4.577, 9.707, 5.439], [0.599, 3.069, 8.478], [7.526, 7.386, 1.444], [4.034, 1.263, 4.517], [0.725, 6.561, 0.383], [1.395, 1.606, 0.037], [6.169, 10.468, 3.029], [7.067, 6.476, 6.561], [7.458, 9.153, 10.3], [3.801, 7.669, 10.547], [7.589, 10.475, 4.968], [8.675, 0.606, 2.721], [3.412, 1.857, 9.532], [10.66, 7.877, 2.295], [1.15, 2.261, 5.755], [8.417, 7.968, 7.932], [0.141, 6.9, 4.975], [8.587, 6.28, 3.95], [6.45, 8.938, 6.865], [10.791, 5.141, 2.506], [6.07, 7.268, 8.681], [1.621, 10.972, 9.023], [1.53, 5.046, 6.68], [3.656, 8.486, 7.746], [8.267, 3.938, 1.159], [10.125, 1.103, 9.7], [6.746, 1.813, 4.063], [1.846, 10.846, 5.811], [5.933, 5.517, 2.936], [4.603, 1.376, 2.053], [8.089, 3.335, 9.574], [2.356, 1.918, 2.907], [1.468, 8.943, 0.883], [6.287, 7.852, 4.112], [3.314, 3.259, 7.129], [9.75, 7.913, 10.2], [4.388, 3.425, 3.454], [9.557, 5.103, 6.432], [10.939, 7.049, 7.923], [9.251, 2.703, 4.649], [10.835, 3.826, 0.065], [10.372, 9.569, 8.205], [5.407, 10.013, 9.106], [3.869, 5.676, 8.386], [6.891, 4.246, 5.238], [5.999, 4.464, 10.907], [7.885, 1.958, 6.934], [4.219, 5.492, 5.404], [6.15, 10.97, 0.306], [2.288, 4.013, 1.254], [4.191, 9.17, 1.906], [8.16, 5.869, 10.251], [10.999, 0.515, 4.378], [3.334, 10.71, 0.039], [5.723, 2.706, 8.367], [7.433, 0.414, 9.272], [10.765, 2.418, 2.209], [10.752, 0.632, 6.881], [4.224, 0.425, 7.205], [1.952, 6.889, 2.358]], "P": [[6.977, 7.643, 7.515], [0.901, 7.674, 1.461], [6.579, 10.364, 9.993], [3.848, 2.024, 3.226], [0.666, 0.809, 5.685]], "Si": [[7.356, 0.38, 3.646], [9.923, 8.101, 8.627], [7.593, 4.405, 10.731], [2.497, 0.703, 10.158]]}}, "run_times": ["melt and quench on the learned potential PET-MAD-S 1.6 (with VASP's single points, to correct its pressure), 6 runs (100 to 103 atoms): 6,574 to 7,726 s each on 4 vCPUs (AMD EPYC).", "r²SCAN+rVV10 relaxation in VASP, 6 runs (100 to 103 atoms): 414 to 1,843 s each on 16 vCPUs (AMD EPYC, Intel Xeon).", "r²SCAN response to a field in VASP, 4 runs (101 to 103 atoms): 1,220 to 1,717 s each on 16 vCPUs (AMD EPYC).", "r²SCAN response to a field in VASP (again, by damped steps, as the Born charges had missed their sum rule) (102 atoms): 2,343 s on 16 vCPUs (AMD EPYC).", "r²SCAN+rVV10 force constants in VASP, 4 runs (101 to 103 atoms): 859 to 2,131 s each on 16 vCPUs (AMD EPYC, Intel Xeon).", "r²SCAN+rVV10 elastic constants in VASP, 6 runs (100 to 103 atoms): 1,341 to 2,232 s each on 16 vCPUs (AMD EPYC, Intel Xeon).", "HSE06 levels in VASP, 4 runs (101 to 103 atoms): 95 to 167 s each on 16 vCPUs (AMD EPYC, Intel Xeon).", "r²SCAN optical spectrum in VASP, 4 runs (101 to 103 atoms): 501 to 648 s each on 16 vCPUs (AMD EPYC, Intel Xeon)."]}